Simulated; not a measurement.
{"formula": "Ti5TaIn4", "space_group": "P4/mmm", "property": "plasma frequency and Fermi velocity", "method": {"name": "r²SCAN", "program": "The DFT code and BoltzTraP2 26.3.1", "known_error": "In our tests on 28 metals, its plasma frequencies missed the measured ones by 13% in the median and were mostly too high, most of all in the magnets Fe and FeSn, at 1.7 and 2.6 times the measured."}, "notes": ["BoltzTraP2 interpolated the bands from 4845 irreducible k-points. The sums over the Fermi surface are at 300 K, without spin–orbit coupling. The plasma frequency is Drude's, unscreened. All electrons are taken to have one mean free path λ, which isn't calculated. Correlations that make electrons heavier are left out.", "These are the figures of the magnetic order that is given, and can change much with that order.", "The remaining notes are on the crystal's structure and ground state.", "r²SCAN can give a metal moments that are too large, or that the real one lacks, and can choose the wrong order."], "caution": "The crystal's structure or ground state is in some doubt; see the notes after the results.", "values": {"plasma_frequency_eV": 2.46, "rms_fermi_velocity_1e5_m_per_s": 2.63, "resistivity_times_mean_free_path_1e-16_ohm_m2": 24.4, "lowest_plasma_frequency_eV": 1.63, "highest_plasma_frequency_eV": 2.78, "resistivity_times_mean_free_path_along_best_axis_1e-16_ohm_m2": 19.7, "resistivity_times_mean_free_path_along_worst_axis_1e-16_ohm_m2": 46.9}, "structure": {"cell": {"a": 2.966, "c": 21.591}, "sites": [["Ti", "1a", 0, 0, 0], ["Ti", "2g", 0, 0, 0.2014], ["Ti", "2g", 0, 0, 0.4059], ["Ta", "1d", 0.5, 0.5, 0.5], ["In", "2h", 0.5, 0.5, 0.1005], ["In", "2h", 0.5, 0.5, 0.3019]], "relaxed_in": "r²SCAN", "starting_structure": "a calculated one from the Alexandria database"}, "ground_state": {"method": "r²SCAN", "program": "dft", "energy_above_hull_meV_per_atom": 43, "magnetic_order": "antiferromagnetic"}, "notes_on_the_results": {"notes": ["The plasma frequency is 2.78 eV in the ab plane and 1.63 along c, with a root mean square of 2.46. On their own k-mesh, these sums have 0.64 states per eV and atom at the Fermi level.", "The resistivity times λ is 19.7 × 10⁻¹⁶ Ω m² in the ab plane and 46.9 along c, with a harmonic mean of 24.4.", "The remaining notes are on the crystal's structure and ground state.", "In its magnetic order, a distortion strains the crystal by up to 0.3%, which is averaged out in the structure that is given."]}, "run_times": {"this_property": ["r²SCAN single point with band energies, 23 runs (20 atoms, 288 k-points, spin-polarised): from 95 s (bands at 56 k-points) to 4.1 min (bands at 538 k-points) on 16 vCPUs, summing to 62 min.", "BoltzTraP2, band interpolation and Boltzmann transport, 5 runs (20 atoms, 24 bands): from 5 s (56 irreducible k-points) to 32 s (1,749 irreducible k-points) on 4 vCPUs (AMD EPYC), summing to 62 s.", "BoltzTraP2, band interpolation and Boltzmann transport (20 atoms, 24 bands, 4,845 irreducible k-points): 2.0 min on 32 vCPUs (AMD EPYC).", "Together these used 18 vCPU-hours."]}}